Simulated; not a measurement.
{"material": "amorphous B₀.₆Tm₀.₄O₁.₅ on 4H-SiC", "family": "amorphous insulators on GaN and silicon carbide", "design": {"channel": "4H-SiC", "host": "B", "guest": "Tm", "share": 0.4, "nitrogen": 0}, "what": "one cell of amorphous B₀.₆Tm₀.₄O₁.₅", "formula": "Tm19B29O72", "method": "Quenched from the melt with the learned potential PET-MAD, which also gave the vibrations, and relaxed with its cell in r²SCAN (our DFT code). The gap with vibrations is from one snapshot, so its difference from the gap at rest is noisy. A gap is at Γ. It passes over one filled level for every 20 anions, and up to as many empty ones that are spread over fewer than ten atoms. The optical permittivity is from r²SCAN in VASP.", "check_against_measurements": {"summary": "Barriers for holes were compared with 18 photoemission values from three groups, mostly of simple oxides on GaN. A change of insulator within one group's values was 0.63 eV off, against 1.03 eV for predicting no change, but among the metal oxides alone it was hardly better than predicting no change. Barriers for electrons failed the same check (1.6 eV off, no better than no change), and oxynitrides, the interface's own dipole and the other properties are unchecked.", "properties": {"barrier for holes": {"bar": "missed, with an error in a change of 0.63 eV, where 0.5 was allowed and predicting no change gives 1.03", "least_change_taken_as_resolved": "0.65 eV"}}, "failed": {"barrier for electrons": "an error in a change of 1.63 eV, against a bar of 0.50 and 1.60 for predicting no change"}}, "known_limit": "Against 12 measured cases on GaN and SiC, ten of this method's conduction edges were within about 0.8 eV, as often high as low. MgO's was about 3 eV too low, and that of an oxide of Al and Ti 1.5 eV too high. So a change in the barrier for electrons between insulators was no better than predicting none. Where our DFT code holds a lanthanide's 4f shell in the core, it uses pslibrary's PAW files with an added f projector. That projector was set by agreement with VASP, so a repeat in VASP isn't wholly independent.", "caveats": ["The learned potential treated Tm as Lu. DFT has Tm with its 4f shell in the core, so the edges leave out any 4f levels.", "By our own rule, a cell is partly crystallised if its cations' strongest Bragg peak is over half a perfect crystal's. Glassy ones have 0.15 to 0.4 of it, and some lie between.", "The hybrid's gaps of these glasses can miss those of real films by about 2 eV either way. Silica's is 9.9 eV against a measured 8.9 (Afanas'ev and Stesmans, 2000), and MgO's barriers on GaN are 2.3 eV for holes and 0.1 for electrons, against a measured 1.2 and 2.8 (Supardan and colleagues, 2019)."], "quench_ps": 14.7, "partly_crystallised": false, "density_g_cm3": 5.58, "optical_permittivity_zz": 2.872, "gap_ev": {"r2scan": 5.238, "hse06": 6.368, "dielectric_dependent_pbe0": 8.082, "dielectric_dependent_pbe0_with_vibrations": 7.755}, "cations": {"B": {"anions_around": 3.138, "median_bond_angstrom": 1.377}, "Tm": {"anions_around": 7.211, "median_bond_angstrom": 2.295}}, "largest_force_left_ev_angstrom": 0.031, "structure_from_learned_potential": {"lattice_angstrom": [[11.191, 0.0, 0.0], [0.0, 11.191, 0.0], [0.0, 0.0, 11.191]], "sites_fractional": [["O", 0.4292, 0.6699, 0.8764], ["B", 0.0912, 0.6898, 0.4844], ["Tm", 0.8095, 0.5927, 0.4984], ["B", 0.8442, 0.877, 0.0424], ["Tm", 0.8145, 0.431, 0.0062], ["O", 0.1777, 0.3828, 0.4805], ["O", 0.392, 0.3876, 0.021], ["O", 0.155, 0.5853, 0.5184], ["O", 0.8732, 0.1021, 0.3655], ["B", 0.2329, 0.1213, 0.2108], ["O", 0.5882, 0.6251, 0.4844], ["B", 0.5951, 0.7359, 0.5494], ["O", 0.8081, 0.9834, 0.094], ["O", 0.6797, 0.1416, 0.138], ["Tm", 0.1449, 0.1619, 0.4874], ["B", 0.9404, 0.4394, 0.2311], ["O", 0.6514, 0.8722, 0.3085], ["B", 0.3921, 0.4599, 0.1188], ["O", 0.3075, 0.8063, 0.6818], ["Tm", 0.4033, 0.9857, 0.6775], ["O", 0.7752, 0.5895, 0.8989], ["O", 0.218, 0.5337, 0.8806], ["O", 0.7026, 0.785, 0.5544], ["O", 0.3023, 0.8205, 0.028], ["O", 0.8116, 0.3686, 0.4538], ["O", 0.6411, 0.3548, 0.0031], ["Tm", 0.0298, 0.2421, 0.7382], ["O", 0.5926, 0.0181, 0.6651], ["Tm", 0.144, 0.5306, 0.0806], ["O", 0.464, 0.1763, 0.0776], ["O", 0.1193, 0.721, 0.0201], ["O", 0.435, 0.1894, 0.6181], ["B", 0.0678, 0.0052, 0.8463], ["O", 0.8307, 0.2269, 0.6971], ["O", 0.4313, 0.8729, 0.3233], ["O", 0.2794, 0.1541, 0.3226], ["O", 0.6519, 0.1384, 0.4512], ["O", 0.6311, 0.7214, 0.8102], ["B", 0.8006, 0.2515, 0.8111], ["Tm", 0.3998, 0.7276, 0.194], ["O", 0.441, 0.3398, 0.4086], ["O", 0.4963, 0.8713, 0.851], ["Tm", 0.4285, 0.9831, 0.0184], ["B", 0.1996, 0.786, 0.085], ["B", 0.1144, 0.5255, 0.8046], ["Tm", 0.2296, 0.7453, 0.8477], ["B", 0.4081, 0.2602, 0.9893], ["B", 0.709, 0.0472, 0.0602], ["Tm", 0.3424, 0.481, 0.5085], ["O", 0.2265, 0.2069, 0.662], ["O", 0.7817, 0.6965, 0.3277], ["O", 0.1952, 0.3857, 0.184], ["O", 0.9987, 0.3268, 0.2426], ["B", 0.6786, 0.7518, 0.3012], ["O", 0.7357, 0.5665, 0.6804], ["O", 0.9079, 0.9017, 0.3678], ["B", 0.6024, 0.2906, 0.9134], ["B", 0.941, 0.017, 0.6801], ["O", 0.1951, 0.7779, 0.2067], ["O", 0.3326, 0.0399, 0.8525], ["O", 0.1351, 0.1834, 0.1705], ["O", 0.5964, 0.5056, 0.8008], ["B", 0.9576, 0.013, 0.3594], ["B", 0.9235, 0.3552, 0.5005], ["O", 0.969, 0.6889, 0.4822], ["B", 0.554, 0.1575, 0.1704], ["B", 0.6451, 0.4792, 0.6876], ["O", 0.5584, 0.2552, 0.2604], ["O", 0.2732, 0.0197, 0.1589], ["O", 0.6775, 0.2367, 0.8291], ["O", 0.1053, 0.894, 0.8557], ["Tm", 0.7649, 0.2431, 0.3115], ["O", 0.8806, 0.2892, 0.8922], ["Tm", 0.9431, 0.694, 0.9249], ["O", 0.1317, 0.1119, 0.8711], ["B", 0.1147, 0.3001, 0.2009], ["B", 0.5143, 0.7501, 0.85], ["O", 0.4911, 0.7842, 0.5931], ["Tm", 0.4504, 0.1348, 0.4157], ["Tm", 0.9736, 0.744, 0.2825], ["O", 0.9528, 0.037, 0.8063], ["O", 0.6394, 0.0223, 0.9647], ["B", 0.5192, 0.6345, 0.3805], ["O", 0.0351, 0.0568, 0.6168], ["B", 0.3372, 0.2576, 0.6556], ["B", 0.6884, 0.605, 0.8128], ["O", 0.9799, 0.5211, 0.9986], ["B", 0.528, 0.9164, 0.2493], ["O", 0.0778, 0.0297, 0.359], ["B", 0.1023, 0.4725, 0.5067], ["O", 0.9862, 0.2603, 0.5337], ["O", 0.8346, 0.9703, 0.6456], ["O", 0.8238, 0.8513, 0.9244], ["O", 0.612, 0.3962, 0.6131], ["B", 0.4797, 0.3462, 0.2946], ["O", 0.9986, 0.5463, 0.2427], ["O", 0.4025, 0.616, 0.375], ["Tm", 0.7512, 0.9649, 0.4699], ["O", 0.5188, 0.0489, 0.2438], ["O", 0.4835, 0.271, 0.8822], ["O", 0.3536, 0.3772, 0.6761], ["O", 0.5234, 0.8618, 0.1329], ["Tm", 0.69, 0.9226, 0.7998], ["O", 0.3175, 0.0178, 0.5054], ["O", 0.38, 0.6064, 0.6501], ["B", 0.2544, 0.1246, 0.8916], ["O", 0.0674, 0.6394, 0.7838], ["O", 0.5784, 0.6737, 0.278], ["B", 0.3879, 0.7258, 0.6396], ["O", 0.3415, 0.5693, 0.1043], ["O", 0.8219, 0.4204, 0.2021], ["O", 0.2897, 0.2202, 0.956], ["Tm", 0.6385, 0.2067, 0.6307], ["O", 0.0783, 0.4218, 0.7588], ["Tm", 0.4007, 0.4775, 0.8335], ["Tm", 0.2452, 0.9237, 0.3517], ["O", 0.4542, 0.4369, 0.2206], ["O", 0.1485, 0.7776, 0.4289], ["O", 0.9054, 0.7934, 0.1072], ["O", 0.979, 0.4677, 0.5139]]}, "structure_after_r2scan": {"lattice_angstrom": [[10.967, 0.029, 0.235], [0.029, 11.201, 0.047], [0.235, 0.047, 11.332]], "sites_fractional": [["O", 0.4323, 0.6715, 0.8818], ["B", 0.1071, 0.6878, 0.4853], ["Tm", 0.8194, 0.5923, 0.4866], ["B", 0.8327, 0.8778, 0.0388], ["Tm", 0.8023, 0.4339, 0.0011], ["O", 0.1872, 0.3743, 0.4886], ["O", 0.3663, 0.3855, 0.0274], ["O", 0.1622, 0.5761, 0.5156], ["O", 0.8821, 0.0968, 0.3564], ["B", 0.2337, 0.1189, 0.2209], ["O", 0.5873, 0.627, 0.4797], ["B", 0.5957, 0.7377, 0.5426], ["O", 0.8087, 0.991, 0.0809], ["O", 0.6826, 0.155, 0.1211], ["Tm", 0.1578, 0.1641, 0.4974], ["B", 0.9227, 0.4358, 0.2248], ["O", 0.6609, 0.8726, 0.2976], ["B", 0.3852, 0.4593, 0.1204], ["O", 0.3109, 0.8152, 0.6986], ["Tm", 0.403, 0.9952, 0.6827], ["O", 0.7756, 0.5899, 0.8874], ["O", 0.2159, 0.5335, 0.8818], ["O", 0.7065, 0.7846, 0.5428], ["O", 0.2974, 0.8174, 0.0397], ["O", 0.8168, 0.3617, 0.4433], ["O", 0.6193, 0.3719, 0.9916], ["Tm", 0.0305, 0.2431, 0.7452], ["O", 0.5958, 0.0251, 0.6675], ["Tm", 0.1418, 0.5122, 0.074], ["O", 0.4576, 0.1798, 0.0776], ["O", 0.1135, 0.709, 0.0475], ["O", 0.4427, 0.1969, 0.6154], ["B", 0.0501, 0.9951, 0.8588], ["O", 0.8326, 0.2204, 0.7014], ["O", 0.4388, 0.8728, 0.3202], ["O", 0.2866, 0.1576, 0.3235], ["O", 0.6583, 0.134, 0.4442], ["O", 0.6342, 0.7243, 0.7978], ["B", 0.7928, 0.2533, 0.8105], ["Tm", 0.4046, 0.7262, 0.1943], ["O", 0.4482, 0.3467, 0.4058], ["O", 0.5003, 0.8738, 0.8558], ["Tm", 0.4261, 0.9846, 0.0241], ["B", 0.1961, 0.7788, 0.1031], ["B", 0.114, 0.529, 0.8052], ["Tm", 0.2328, 0.7467, 0.8623], ["B", 0.3915, 0.2596, 0.9944], ["B", 0.7112, 0.0582, 0.0464], ["Tm", 0.3507, 0.4855, 0.5159], ["O", 0.233, 0.2078, 0.6754], ["O", 0.7876, 0.6952, 0.3233], ["O", 0.1814, 0.3789, 0.1973], ["O", 0.9756, 0.3188, 0.2355], ["B", 0.685, 0.7519, 0.2943], ["O", 0.7456, 0.5702, 0.67], ["O", 0.925, 0.8976, 0.3532], ["B", 0.5864, 0.301, 0.9071], ["B", 0.9443, 0.0157, 0.6811], ["O", 0.1914, 0.7799, 0.2247], ["O", 0.3219, 0.0335, 0.8624], ["O", 0.1266, 0.1744, 0.1887], ["O", 0.5983, 0.51, 0.7886], ["B", 0.9715, 0.0105, 0.3567], ["B", 0.926, 0.3488, 0.495], ["O", 0.9862, 0.6854, 0.4579], ["B", 0.5541, 0.1624, 0.1625], ["B", 0.6524, 0.4836, 0.6777], ["O", 0.5582, 0.2544, 0.2555], ["O", 0.2756, 0.0181, 0.1677], ["O", 0.6659, 0.2513, 0.8218], ["O", 0.0867, 0.8842, 0.8809], ["Tm", 0.7734, 0.238, 0.3004], ["O", 0.8714, 0.288, 0.8917], ["Tm", 0.9406, 0.6963, 0.9298], ["O", 0.1143, 0.1027, 0.8809], ["B", 0.1009, 0.2915, 0.2094], ["B", 0.518, 0.753, 0.8494], ["O", 0.4902, 0.7892, 0.5885], ["Tm", 0.4585, 0.1393, 0.4111], ["Tm", 0.9775, 0.7362, 0.2611], ["O", 0.9375, 0.0214, 0.8084], ["O", 0.6401, 0.0333, 0.9557], ["B", 0.5218, 0.6351, 0.3766], ["O", 0.0477, 0.0627, 0.6337], ["B", 0.3439, 0.2625, 0.6615], ["B", 0.6921, 0.6078, 0.8009], ["O", 0.9733, 0.519, 0.9971], ["B", 0.5362, 0.9168, 0.242], ["O", 0.0896, 0.0305, 0.3785], ["B", 0.1079, 0.465, 0.5067], ["O", 0.9866, 0.2544, 0.5331], ["O", 0.844, 0.9696, 0.6327], ["O", 0.808, 0.8439, 0.927], ["O", 0.6224, 0.4009, 0.6043], ["B", 0.4822, 0.3494, 0.2904], ["O", 0.9859, 0.538, 0.2375], ["O", 0.4034, 0.6152, 0.372], ["Tm", 0.7606, 0.9608, 0.4598], ["O", 0.5267, 0.0496, 0.2348], ["O", 0.4658, 0.2754, 0.8833], ["O", 0.3583, 0.3819, 0.6814], ["O", 0.5293, 0.8611, 0.1279], ["Tm", 0.6957, 0.9277, 0.7962], ["O", 0.3261, 0.0245, 0.5096], ["O", 0.3768, 0.6141, 0.6567], ["B", 0.2395, 0.1162, 0.9027], ["O", 0.0716, 0.6451, 0.7892], ["O", 0.5844, 0.6743, 0.2738], ["B", 0.3865, 0.7336, 0.6451], ["O", 0.3341, 0.5698, 0.1102], ["O", 0.8031, 0.422, 0.1955], ["O", 0.2726, 0.2113, 0.9671], ["Tm", 0.6483, 0.2091, 0.6205], ["O", 0.0772, 0.4267, 0.759], ["Tm", 0.4021, 0.4803, 0.8347], ["Tm", 0.2528, 0.9189, 0.3677], ["O", 0.4558, 0.4362, 0.2131], ["O", 0.1799, 0.7805, 0.4718], ["O", 0.891, 0.7943, 0.1045], ["O", 0.9817, 0.4618, 0.5105]]}, "run_times": ["r²SCAN and HSE06 on the channel's crystal in our DFT code (8 atoms): 8 s on 16 vCPUs (Intel Xeon).", "melt, quench and vibrations of the glass with PET-MAD, 6 runs (120 atoms): 2,386 to 2,698 s each on 4 vCPUs (AMD EPYC).", "r²SCAN relaxation of the glass in our DFT code, 6 runs (120 atoms): 343 to 476 s each on 16 vCPUs (AMD EPYC, Intel Xeon).", "levels of the glass in our DFT code, once with HSE06 and twice with dielectric-dependent PBE0, 6 runs (120 atoms): 217 to 1,059 s each on 16 vCPUs (AMD EPYC, Intel Xeon).", "melt and quench of the insulator on the channel with PET-MAD, 10 runs (285 atoms): 696 to 2,071 s each on 16 vCPUs (AMD EPYC, Intel Xeon).", "r²SCAN relaxation of the stack in our DFT code, 10 runs (381 atoms): 210 to 502 s each on 16 vCPUs (AMD EPYC, Intel Xeon)."]}